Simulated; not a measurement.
{"formula": "Hf2ZrIrAu2Al3", "space_group": "Amm2", "property": "orbital make-up of the electronic states", "method": {"name": "r²SCAN, with Löwdin's projections of the states", "program": "our DFT code", "known_error": "In our tests on 61 crystals, our DFT code and VASP agreed within 0.05 eV on a centre and 1 point on a share nine times in ten, but another choice of orbitals often changes a share by 10 to 60% of itself, and typically moves a centre by 0.1 eV, or by 0.3 for an early metal's d and 0.7 for a metal's p."}, "notes": ["Our DFT code projects the states on free atoms' orbitals, made orthogonal by Löwdin's method, and our own script averages over energy, so counts and shares are approximate.", "A shell's centre is the mean energy of the middle 80% of its filled states, over all its element's atoms, and its marks are the means around their 10% and 90% points. Its count includes its share of the bonds, so a formally empty shell has one too.", "Energies are from the Fermi level, and states are counted down to −12 eV, or −17 for Hf 5d, Zr 4d and Al 3p. A shell may have gaps between its marks, so its centre is a mean and needn't be a level. Weight in a distant band can pull a mark far out, and the centre too.", "Densities of states are of both spins, and are converged to about 5%, except beside narrow peaks and in dips. Those at the Fermi level are averaged over about 0.1 eV, so beside a steep edge they take in its tail.", "The rest of the states lies in shells that aren't named, such as most elements' outer s, or in no orbital, as between the atoms. Most metals' empty p shells aren't projected on, so their neighbours' counts and shares take in part of that weight.", "These states are calculated without spin–orbit coupling, which would split Au 5d, Hf 5d and Ir 5d."], "values": {"filled_shells": {"Hf 5d": {"electrons_per_atom": 3.0, "centre_eV": -2.47, "lower_mark_eV": -6.3, "upper_mark_eV": -0.3}, "Zr 4d": {"electrons_per_atom": 3.0, "centre_eV": -2.21, "lower_mark_eV": -6.1, "upper_mark_eV": -0.3}, "Ir 5d": {"electrons_per_atom": 8.1, "centre_eV": -3.37, "lower_mark_eV": -4.8, "upper_mark_eV": -1.6}, "Au 5d": {"electrons_per_atom": 9.4, "centre_eV": -5.76, "lower_mark_eV": -6.5, "upper_mark_eV": -4.5}, "Al 3p": {"electrons_per_atom": 2.5, "centre_eV": -3.38, "lower_mark_eV": -7.2, "upper_mark_eV": -0.5}}, "states_at_the_fermi_level_per_eV_per_atom": 0.43, "mean_states_per_eV_per_atom_in_ranges_from_the_fermi_level": {"−1.5 to 0 eV": 0.68, "−0.3 to 0 eV": 0.62, "0 to 0.3 eV": 0.38, "0 to 1.5 eV": 0.45}, "shares_at_the_fermi_level_percent": {"Hf 5d": 37, "Al 3p": 20, "Zr 4d": 19, "Ir 5d": 7, "Au 5d": 6, "the rest": 11}, "states_at_the_fermi_level_per_eV_per_atom_of_its_element": {"Hf 5d": 0.71, "Zr 4d": 0.74, "Ir 5d": 0.28, "Au 5d": 0.11, "Al 3p": 0.25}}, "structure": {"cell": {"a": 4.111, "b": 11.684, "c": 6.7}, "sites": [["Hf", "4d", 0, 0.2039, 0], ["Zr", "2a", 0, 0, 0.3853], ["Ir", "2a", 0, 0, 0.8], ["Au", "4e", 0.5, 0.1686, 0.2952], ["Al", "2b", 0.5, 0, 0.0374], ["Al", "4e", 0.5, 0.1196, 0.6753]], "relaxed_in": "r²SCAN", "starting_structure": "a calculated one from the Open Quantum Materials Database"}, "ground_state": {"method": "r²SCAN", "program": "our DFT code", "energy_above_hull_meV_per_atom": 0, "magnetic_order": "none"}, "notes_on_the_results": {"notes": ["Within 1.5 eV of the Fermi level the density of states, per eV and atom and averaged over about 0.1 eV, is highest (0.81) at +1.35 eV. Within 1.5 eV of the Fermi level it is lowest (0.21) at +0.70 eV."]}, "run_times": {"this_property": ["Our DFT code, r²SCAN single point with density of states (9 atoms, 324 k-points, 2,304-point k-mesh for the density of states): 50 s on 16 vCPUs (AMD EPYC)."]}}